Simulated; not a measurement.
{"molecule": "c-C3F6", "what": "The cross section and rate for the ionisation of hexafluorocyclopropane by electrons, with its polarisability, in the gas", "formula": "C3F6", "smiles": "FC1(F)C(F)(F)C1(F)F", "about": "Each species is calculated as one molecule in vacuum, in its lowest form found. Molecules are chosen to fill series, and some have never been made.", "series": ["The ions of (CF2)ₙ, from the carbene to the rings, in the gas"], "method": {"structure": "The lowest form found of the neutral, a singlet, from starts that the learned potential OrbMol-v2 proposed. It was relaxed in ωB97X-D3(BJ), in PySCF.", "cross_section": "The binary-encounter-Bethe (BEB) model of Kim and Rudd (Phys. Rev. A 50, 3954), a formula with no fitted constant, on the binding and kinetic energies of Hartree–Fock orbitals from PySCF 2.15.1. Those are in def2-TZVP. The level with the largest share (99%) of the orbital that ωB97X-D3(BJ)'s ion lacks is moved to ωB97M-V's vertical ionisation energy, as is any that lies above that, and the others keep Hartree–Fock's energies, which are often too deep. The rates depend strongly on those levels, so they're rougher than the peak. It's the total over all the ions that a collision gives, but leaves out excitation followed by autoionisation. Orbitals of like energies are listed together.", "on_G₀W₀'s_levels": "The same sum, on ωB97X-D3(BJ)'s orbitals in that basis, with their binding energies from PySCF's G₀W₀ (density-fitted, by analytic continuation), and with no level moved. Each estimates a band of the photoelectron spectrum, without spin–orbit coupling, though beyond about 20 eV a real band often breaks up into satellites. Levels that DFT puts deeper than 40 eV only keep DFT's energies, and are marked so. A level's make-up is Löwdin's, in the free atoms' orbitals.", "dipole_and_polarisability": "ωB97M-V without its VV10 term, in PySCF, with all electrons in x2c-TZVPPall and diffuse functions. The polarisability is the electronic part alone, from the dipole in small static fields."}, "checks_against_measurements": ["On 13 measured peak cross sections of main-group molecules (etchants, CO2 and halides of Si, Ga, Ge and Sn), BEB on Hartree–Fock's levels is off by a mean of 1.54 Å² (20.6%), and it misses the limits that were set beforehand (20% in values, 50% in their differences, and 85% of those with the right sign). Its mean signed error is -9.8%, and its largest is 3.71 Å². Its differences between related molecules are 38% off, and 10 of the 11 that are clearly not zero have the right sign. On those 13, BEB on G₀W₀'s levels is off by 22.7%, and misses the limits too. On 7 more (alcohols, oxides of nitrogen and C2H2), which are too few to judge, the two are off by 12.5% and 20.6%, or 16.1% and 19.5% with a rough value for SiMe4.", "The rates, and the cross sections away from the peak, aren't checked.", "On 240 measured photoelectron bands up to 20 eV, of 50 small closed-shell molecules with no metal (matched in order), G₀W₀ is off by a mean of 0.24 eV (1.6%) and at most 1.0 eV, which passes the limit of 3% that was set beforehand. On 58 measured first bands of closed shells, many with heavy atoms, G₀W₀ is off by a mean of 0.15 eV (1.3%) and at most 0.5 eV, which passes the limit of 3% that was set beforehand. Radicals' aren't checked.", "On 16 measured polarisabilities (of hydrides, halides, three metallocenes and OsO4), ωB97M-V is off by a mean of 0.31 Å³ (3.6%), which passes the limit of 6% that was set beforehand, as do its trends. Its mean signed error is -2.2%, and its largest is 0.93 Å³. Its differences between related molecules are 11% off, and 23 of the 23 that are clearly not zero have the right sign."], "vertical_ionisation_energy_eV": {"ωB97M-V": 12.07, "PBE0-D3(BJ)": 11.91, "r²SCAN-D4": 11.5, "B2GP-PLYP-D3(BJ)": 12.18, "CCSD(T)": 12.36}, "Hartree–Fock_orbitals_[binding_eV,kinetic_eV,electrons]": [[13.7, 70.7, 4, "moved to the ionisation energy"], [18.6, 94.0, 4], [19.2, 87.7, 6], [19.7, 87.2, 4], [20.3, 84.5, 6], [21.8, 80.8, 4], [22.6, 66.1, 4], [23.4, 73.6, 2], [23.9, 72.1, 2], [25.7, 76.1, 4], [33.1, 55.1, 2], [45.2, 105.1, 6], [46.9, 95.5, 6], [312.2, 436.2, 6], [717.5, 1013.4, 12]], "BEB_cross_section_Å²": {"15 eV": 0.301, "20 eV": 0.852, "30 eV": 3.43, "50 eV": 6.94, "70 eV": 8.62, "100 eV": 9.53, "200 eV": 9.04, "500 eV": 6.12, "1000 eV": 3.93}, "its_peak": {"eV": 122, "Å²": 9.66}, "BEB_rate_coefficient_for_Maxwellian_electrons_m³_per_s": {"kT = 2 eV": {"value": 3.9e-17, "with_the_methods'_highest_and_lowest_ionisation_energies": [3.3e-17, 5.4e-17]}, "kT = 3 eV": {"value": 4.4e-16, "with_the_methods'_highest_and_lowest_ionisation_energies": [4e-16, 5.5e-16]}, "kT = 5 eV": {"value": 4.2e-15, "with_the_methods'_highest_and_lowest_ionisation_energies": [4e-15, 4.8e-15]}, "kT = 10 eV": {"value": 3.4e-14, "with_the_methods'_highest_and_lowest_ionisation_energies": [3.3e-14, 3.6e-14]}}, "on_G₀W₀'s_levels": {"G₀W₀_levels_[binding_eV,kinetic_eV,electrons,make-up]": [[12.4, 77.5, 4, "52% F 2p, 36% C 2p"], [16.2, 95.9, 4, "100% F 2p"], [16.7, 91.0, 4, "99% F 2p"], [17.1, 86.3, 6, "97% F 2p"], [17.7, 84.1, 6, "94% F 2p"], [19.9, 83.7, 4, "81% F 2p"], [20.1, 61.5, 4, "59% F 2p, 38% C 2p"], [21.5, 74.7, 4, "68% F 2p"], [23.1, 79.3, 4, "57% F 2p"], [29.1, 56.9, 2, "45% C 2p, 31% C 2s"], [39.1, 105.5, 6, "81% F 2s"], [40.7, 94.3, 6, "72% F 2s"], [285.5, 435.7, 6, "99% C 1s", "DFT's"], [675.6, 1012.8, 12, "100% F 1s", "DFT's"]], "BEB_cross_section_Å²": {"15 eV": 0.229, "20 eV": 1.24, "30 eV": 4.55, "50 eV": 8.52, "70 eV": 10.3, "100 eV": 11.2, "200 eV": 10.4, "500 eV": 6.97, "1000 eV": 4.46}, "its_peak": {"eV": 116, "Å²": 11.3}, "BEB_rate_coefficient_for_Maxwellian_electrons_m³_per_s": {"kT = 2 eV": 3.6e-17, "kT = 3 eV": 5e-16, "kT = 5 eV": 5.4e-15, "kT = 10 eV": 4.4e-14}, "agreement": "Its first level, at 12.44 eV, is 3% above ωB97M-V's vertical ionisation energy without its spin–orbit shift. Its peak is 17% above that on Hartree–Fock's levels, and its rate at kT = 3 eV is 14% above theirs."}, "in_ωB97M-V": {"dipole_moment_D": 0.0, "mean_polarisability_Å³": 6.06}, "atoms_in_ωB97X-D3(BJ)_Å": "F 0.000 0.000 0.000; C -0.688 0.445 1.049; F -0.208 -0.016 2.202; C -2.190 0.648 0.911; F -2.972 0.358 1.949; F -2.772 0.375 -0.254; C -1.264 1.853 1.005; F -1.063 2.593 -0.083; F -1.268 2.582 2.119", "run_times": ["ωB97X-D3(BJ) relaxations of a neutral species, with its vibrations, and its single points in four functionals and with spin–orbit coupling, and its ions at that structure, its Hartree–Fock orbitals and its dipole in small fields, in PySCF (9 atoms): 369 s on 8 vCPUs (AMD EPYC).", "ωB97X-D3(BJ) single points of a neutral and its cation, with the neutral's Hartree–Fock orbitals and G0W0 levels, in PySCF (9 atoms): 68 s on 4 vCPUs (AMD EPYC)."]}